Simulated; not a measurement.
{"title": "On amorphous AlF₃, one Al atom takes 3 I in exchange for the surface's halide", "sort": "ligand exchange", "process": "A model of a step in thermal atomic layer etching. Materials and reagents are varied systematically, so this pair needn't be a known or workable etch.", "surface": "amorphous AlF₃. The reacting atom is one of the top Al atoms, chosen for its low coordination. It starts with 5 F as neighbours, of which 1 F is terminal.", "notation": "Each energy is that of its equation's right side less the left, so it's negative where energy is released. What isn't in square brackets is a gas.", "series": [{"series": "On fluorides and fluorinated surfaces, a metal atom takes 3 I in exchange for the surface's halide", "what_changes": "the surface", "here": "amorphous AlF₃"}, {"series": "On surfaces of AlF₃, a metal atom takes 3 I in exchange for the surface's halide", "what_changes": "the face or the site", "here": "amorphous AlF₃"}, {"series": "On amorphous AlF₃, one Al atom takes 3 of an anionic ligand in exchange for the surface's halide", "what_changes": "the ligand", "here": "I"}, {"series": "On amorphous AlF₃, one Al atom takes one I after another", "what_changes": "their number", "here": 3}, {"series": "On fluorides and fluorinated surfaces, a metal atom takes as many I as its valence", "what_changes": "the surface", "here": "amorphous AlF₃"}], "method": {"slab": "The slab is the lowest of 16 melts that were quenched within about 25 ps by the learned potential PET-MAD with D3(BJ). Both its sides were relaxed in r²SCAN+rVV10 before its lowest atoms were held. For this record DFT relaxed all but the 46 held atoms of the slab's 104 (Al₂₆F₇₈), in a periodic cell of 11.80 by 11.80 Å at 90° (1.39 nm²) that is 30 Å high.", "dft": "Plane-wave PAW DFT in our DFT code, with a cutoff of 570 eV (around which the plane waves fade out), the Γ point alone, Gaussian smearing of 0.02 eV and a dipole correction. Each gas is one molecule in a box, at the same cutoff. Structures were converged on r²SCAN+rVV10's own forces, to 0.03 eV/Å unless a doubt says otherwise, by our optimiser, in which a learned potential only chooses the next point. Each energy is then a single point with a search for lower electronic states, magnetic ones included. The values in HSE06-D3(BJ), rev-vdW-DF2, RPBE and ωB97M-V are such single points on r²SCAN+rVV10's structures, and not those methods' own minima or saddles. RPBE has no dispersion term, so can put a state that dispersion binds, as it does a large adsorbed molecule, far too high.", "search": "Each changed surface was searched with the potential PET-MAD-S 1.6, learned from r²SCAN without spin, with D3(BJ) added, in 432 to 576 relaxations from random starts, short hot dynamics, ligands placed anew and hops of anions. Only forms in which every ligand is whole and bonded to the reacting atom, and no other metal atom has moved by over 1.6 Å, were counted. Those counts include a deeper search, from new starts and with more moves of anions, for the surface with 2 I on its Al atom and 2 F fewer, the surface with 3 I on its Al atom and 3 F fewer and the surface without its Al atom and 3 F. The vacancy was also searched without the limit on moves, which gained 0.1 eV at most. Molecules' shapes and spins were searched with the learned potential OrbMol-v2. DFT relaxed the lowest one or few of each, and its own lowest is given. A lower form may exist."}, "known_errors": ["This sort missed our check against the temperatures at which chlorosilanes and TiCl₄ begin to etch fluoride powders, which tests only an order. Over 17 cases, the energy of an atom's whole removal from one flat face in r²SCAN+rVV10 put 28 of 38 like pairs (74%) in the measured order, where the mark was 75% and chance gives 50%. Those cases rest on seven slabs, and no other ligand or sort of surface was tested.", "A search with twice the effort and another seed led DFT to a form of one of the changed surfaces over 0.1 eV lower in 11 of 46 repeated cases (by up to 1.33 eV). Those repeats were made without any deeper search. On halides, slabs with 1.5 to 2.1 times the atoms changed 12 cases' energies by 0.076 eV on average (2.1% of their mean size), and by at most 0.22. VASP, on the same structures and where it found the same total moments, changed 26 cases' energies by 0.035 eV on average (1.3% of their mean size), and by at most 0.18. A finer k-mesh changed 24 cases' energies by 0.007 eV on average (0.2% of their mean size), and by at most 0.08.", "With two or more ligands on the atom, one search alone can miss a far lower form. ", "Molecules and crystals passed our check of the changes between like cases, against measured or tabulated enthalpies, which include the vibrations that these energies lack. r²SCAN+rVV10's mean errors, with their shares of the enthalpies' mean size, were 0.17 eV (5%) for 19 sublimations of halides, 0.10 eV (9%) for 13 gaseous dimers and adducts, 0.31 eV (33%) for 9 gas reactions that each exchange two to four F for Cl (half of it from InF₃ alone) and 0.33 eV (35%) for 4 reactions that form gaseous acetylacetonates. In the first two groups its values mostly lie above the enthalpies. On r²SCAN+rVV10's structures the four shares were 4, 8, 50 and 52% in HSE06-D3(BJ); 11, 10, 39 and 46% in rev-vdW-DF2; 43, 42, 41 and 53% in RPBE; 4, 5, 35 and 24% in ωB97M-V.", "Energies are electronic ones, extrapolated to no smearing, with no zero-point, thermal or entropy terms and no spin–orbit coupling. They hold for this slab and coverage, and the slab's size wasn't varied for this case.", "These are differences between minima. No barrier was calculated, nor any decomposition of the ligands, and each gas is the one written molecule, though some would condense or form larger ones."], "doubts": ["An amorphous surface has many unlike sites, and this is one site of one small model."], "values": [{"quantity": "energy to take up the last ligand from its acid", "definition": "[the surface with 2 I on its Al atom and 2 F fewer] + HI → [the surface with 3 I on its Al atom and 3 F fewer] + HF", "eV": {"r²SCAN+rVV10": 1.59, "HSE06-D3(BJ)": 1.16, "rev-vdW-DF2": 1.38, "RPBE": 1.13, "ωB97M-V": 1.52}, "agreement": "The 4 methods with dispersion agree on the sign, and span 0.43 eV, or 27% of r²SCAN+rVV10's value. RPBE, without dispersion, has the same sign as r²SCAN+rVV10."}, {"quantity": "energy for the atom to leave with its ligands", "definition": "[the surface with 3 I on its Al atom and 3 F fewer] → [the surface without its Al atom and 3 F] + AlI₃", "eV": {"r²SCAN+rVV10": 2.54, "HSE06-D3(BJ)": 2.61, "rev-vdW-DF2": 2.18, "RPBE": 0.89, "ωB97M-V": 2.56}, "agreement": "The 4 methods with dispersion agree on the sign, and span 0.43 eV, or 17% of r²SCAN+rVV10's value. RPBE, without dispersion, has the same sign as r²SCAN+rVV10."}, {"quantity": "energy for the atom to leave as its plain halide", "definition": "[the starting surface] → [the surface without its Al atom and 3 F] + AlF₃", "eV": {"r²SCAN+rVV10": 4.39, "HSE06-D3(BJ)": 3.93, "rev-vdW-DF2": 3.69, "RPBE": 2.43, "ωB97M-V": 4.2}, "agreement": "The 4 methods with dispersion agree on the sign, and span 0.70 eV, or 16% of r²SCAN+rVV10's value. RPBE, without dispersion, has the same sign as r²SCAN+rVV10."}, {"quantity": "energy of the whole removal from this site", "definition": "[the starting surface] + 3 HI → [the surface without its Al atom and 3 F] + AlI₃ + 3 HF", "eV": {"r²SCAN+rVV10": 5.35, "HSE06-D3(BJ)": 4.49, "rev-vdW-DF2": 4.7, "RPBE": 3.25, "ωB97M-V": 5.17}, "agreement": "The 4 methods with dispersion agree on the sign, and span 0.86 eV, or 16% of r²SCAN+rVV10's value. RPBE, without dispersion, has the same sign as r²SCAN+rVV10."}, {"quantity": "dimerisation energy of the product", "definition": "2 AlI₃ → (AlI₃)₂", "eV": {"r²SCAN+rVV10": -1.13, "HSE06-D3(BJ)": -1.3, "rev-vdW-DF2": -1.01, "RPBE": -0.63, "ωB97M-V": -1.14}, "agreement": "The 4 methods with dispersion agree on the sign, and span 0.29 eV, or 26% of r²SCAN+rVV10's value. RPBE, without dispersion, has the same sign as r²SCAN+rVV10."}, {"quantity": "energy to take up the last ligand from another reagent", "definition": "[the surface with 2 I on its Al atom and 2 F fewer] + SiI₄ → [the surface with 3 I on its Al atom and 3 F fewer] + SiFI₃", "eV": {"r²SCAN+rVV10": 1.02, "HSE06-D3(BJ)": 0.79, "rev-vdW-DF2": 0.88, "RPBE": 0.64, "ωB97M-V": 0.95}, "agreement": "The 4 methods with dispersion agree on the sign, and span 0.23 eV, or 23% of r²SCAN+rVV10's value. RPBE, without dispersion, has the same sign as r²SCAN+rVV10."}, {"quantity": "energy of the whole removal from this site by that reagent", "definition": "[the starting surface] + 3 SiI₄ → [the surface without its Al atom and 3 F] + AlI₃ + 3 SiFI₃", "eV": {"r²SCAN+rVV10": 3.63, "HSE06-D3(BJ)": 3.37, "rev-vdW-DF2": 3.19, "RPBE": 1.81, "ωB97M-V": 3.44}, "agreement": "The 4 methods with dispersion agree on the sign, and span 0.44 eV, or 12% of r²SCAN+rVV10's value. RPBE, without dispersion, has the same sign as r²SCAN+rVV10."}], "notes": ["In the search for the surface with 3 I on its Al atom and 3 F fewer, the learned potential met a form 1.08 eV below its own lowest, in which a ligand was no longer bonded to the reacting atom, and which DFT didn't calculate. That form was passed over, so the state may be metastable.", "With 3 I, 1 of the surface's own F has gone to a new site, and that state's energy includes this, on which the methods can differ much."], "states": {"about": "All of these are r²SCAN+rVV10's, unless a key names another method. An atom's number is its place in the cell, and a bonded neighbour is any atom within about 1.3 times the sum of the covalent radii. A slab's gap and edges are those of the whole thin slab at its k-points, surface states and underside included, so they aren't the material's own. Where a molecule has no bound empty level, its LUMO is a state of its box. The dipole is the whole cell's, and is positive where its positive end is on top. Numbers differ from state to state. Positions are those of the reacting atom, its ligands and their bonded neighbours, or of the atoms around a vacancy, with the vacuum along +z.", "each": [{"state": "the starting surface", "formula": "Al₂₆F₇₈", "bonded_neighbours_Å": {"Al17": "F99 1.64, F79 1.80, F37 1.80, F102 1.83, F95 1.86"}, "bonds_that_tie_it_to_the_surface_Å": {"Al17": [1.8, 1.8, 1.83, 1.86]}, "bader_charges_e": {"Al17": 2.64}, "gap_eV": {"r²SCAN+rVV10": 6.56, "HSE06-D3(BJ)": 7.94}, "band_edges_from_the_vacuum_eV": {"r²SCAN+rVV10": {"highest_filled": -9.36, "lowest_empty": -2.8}, "HSE06-D3(BJ)": {"highest_filled": -10.57, "lowest_empty": -2.63}}, "dipole_e_Å": 0.62, "positions_Å": "Al17 8.90 16.93 15.01; F37 7.12 16.92 14.73; F79 10.69 17.07 14.83; F95 8.91 18.77 14.82; F99 8.87 16.38 16.55; F102 8.98 15.66 13.69"}, {"state": "the surface with 2 I on its Al atom and 2 F fewer", "formula": "Al₂₆I₂F₇₆", "bonded_neighbours_Å": {"Al17": "F37 1.82, F100 1.82, F79 1.82, I103 2.46, I104 2.78"}, "bonds_that_tie_it_to_the_surface_Å": {"Al17": [1.82, 1.82, 1.82]}, "ligands'_bonds_to_metal_atoms_Å": ["I: I103–Al17 2.46", "I: I104–Al14 2.73, I104–Al17 2.78"], "rise_from_its_starting_place_Å": 0.13, "bader_charges_e": {"Al17": 2.49, "I103": -0.73, "I104": -0.69, "sum over the ligands": -1.43}, "gap_eV": {"r²SCAN+rVV10": 4.55, "HSE06-D3(BJ)": 5.18}, "dipole_e_Å": 0.77}, {"state": "the surface with 3 I on its Al atom and 3 F fewer", "formula": "Al₂₆I₃F₇₅", "other_starts_relaxed_by_dft_lie_higher_by_eV": [0.0, 0.11, 0.12, 0.17, 0.23, 0.34], "bonded_neighbours_Å": {"Al17": "F79 1.74, I102 2.44, I103 2.58, I104 2.60"}, "bonds_that_tie_it_to_the_surface_Å": {"Al17": [1.74]}, "ligands'_bonds_to_metal_atoms_Å": ["I: I102–Al17 2.44", "I: I103–Al17 2.58", "I: I104–Al14 2.80, I104–Al17 2.60"], "rise_from_its_starting_place_Å": 1.19, "bader_charges_e": {"Al17": 2.33, "I102": -0.7, "I103": -0.69, "I104": -0.7, "sum over the ligands": -2.1}, "gap_eV": {"r²SCAN+rVV10": 4.62, "HSE06-D3(BJ)": 5.19}, "band_edges_from_the_vacuum_eV": {"r²SCAN+rVV10": {"highest_filled": -7.54, "lowest_empty": -2.93}, "HSE06-D3(BJ)": {"highest_filled": -7.98, "lowest_empty": -2.8}}, "dipole_e_Å": 0.62, "positions_Å": "Al14 8.82 19.78 13.27; Al17 9.48 17.11 16.20; F79 10.84 17.17 15.12; I102 10.01 16.36 18.46; I103 7.87 15.58 14.89; I104 8.93 19.65 16.06"}, {"state": "HI", "formula": "HI", "bonded_neighbours_Å": {"H1": "I2 1.61"}, "bader_charges_e": {"H1": -0.06, "I2": 0.06}}, {"state": "HF", "formula": "HF", "bonded_neighbours_Å": {"H1": "F2 0.92"}, "bader_charges_e": {"H1": 0.72, "F2": -0.72}}, {"state": "the surface without its Al atom and 3 F", "formula": "Al₂₅F₇₅", "other_starts_relaxed_by_dft_lie_higher_by_eV": [0.28, 0.29, 0.43, 0.45, 0.72], "bonded_neighbours_Å": {"F36": "Al21 1.72, Al14 1.96", "F92": "Al14 1.66", "Al10": "F100 1.73, F44 1.73, F66 1.75, F70 1.76, F59 1.83", "Al14": "F92 1.66, F35 1.85, F45 1.86, F66 1.86, F89 1.87, F36 1.96", "Al21": "F26 1.71, F36 1.72, F37 1.75, F42 1.80, F75 1.82", "Al23": "F76 1.71, F97 1.73, F59 1.74, F96 1.76, F34 1.80", "F96": "Al23 1.76, Al16 1.88", "Al16": "F30 1.63, F87 1.76, F88 1.80, F81 1.87, F96 1.88"}, "gap_eV": {"r²SCAN+rVV10": 6.15, "HSE06-D3(BJ)": 7.52}, "dipole_e_Å": 0.1, "positions_Å": "Al10 11.56 5.80 13.32; Al14 8.76 7.96 13.40; Al16 12.35 1.02 14.53; Al21 5.82 6.28 13.56; Al23 10.15 2.70 12.50; F36 7.53 6.43 13.46; F92 8.89 7.92 15.05; F96 10.89 2.07 13.97"}, {"state": "AlI₃", "formula": "AlI₃", "bonded_neighbours_Å": {"Al1": "I3 2.45, I2 2.45, I4 2.45"}, "bader_charges_e": {"Al1": 2.18, "I2": -0.73, "I3": -0.73, "I4": -0.73}, "homo_lumo_gap_eV": {"r²SCAN+rVV10": 4.54, "HSE06-D3(BJ)": 5.02}, "positions_Å": "Al1 8.17 7.97 7.52; I2 6.05 7.18 6.57; I3 8.52 7.92 9.95; I4 9.94 8.81 6.05"}, {"state": "AlF₃", "formula": "AlF₃", "bonded_neighbours_Å": {"Al1": "F4 1.63, F3 1.63, F2 1.63"}, "bader_charges_e": {"Al1": 2.6, "F4": -0.87}}, {"state": "(AlI₃)₂", "formula": "Al₂I₆", "bonded_neighbours_Å": {"Al1": "I3 2.47, I4 2.47, I2 2.67, I6 2.67", "Al5": "I8 2.47, I7 2.47, I6 2.67, I2 2.67"}, "bader_charges_e": {"Al1": 2.21, "Al5": 2.21, "I8": -0.73}}, {"state": "SiI₄", "formula": "SiI₄", "bonded_neighbours_Å": {"Si1": "I5 2.44, I3 2.44, I2 2.44, I4 2.44"}, "bader_charges_e": {"Si1": 2.04, "I5": -0.51}}, {"state": "SiFI₃", "formula": "SiI₃F", "bonded_neighbours_Å": {"Si1": "F2 1.58, I5 2.42, I3 2.42, I4 2.42"}, "bader_charges_e": {"Si1": 2.5, "F2": -0.87, "I5": -0.54}}]}, "run_times": ["r²SCAN+rVV10 relaxation in our DFT code, with the learned potential PET-MAD choosing the steps, 20 runs (100 to 104 atoms): 34 to 236 s each on 16 vCPUs (AMD EPYC, Intel Xeon).", "r²SCAN+rVV10 single point in our DFT code, with a search for lower electronic states, 20 runs (100 to 104 atoms): 46 to 224 s each on 16 vCPUs (AMD EPYC, Intel Xeon, Intel Xeon Platinum 8259CL).", "search for low forms with the learned potential PET-MAD and D3(BJ), 7 runs (100 to 104 atoms): 970 to 2,497 s each on 16 vCPUs (AMD EPYC, Intel Xeon).", "search for low forms with the learned potential PET-MAD and D3(BJ), 4 runs (100 to 104 atoms): 1,318 to 2,254 s each on 32 vCPUs (AMD EPYC).", "rev-vdW-DF2 single point in our DFT code, with a search for lower electronic states, 5 runs (100 to 104 atoms): 31 to 131 s each on 16 vCPUs (AMD EPYC, Intel Xeon).", "RPBE single point in our DFT code, with a search for lower electronic states, 5 runs (100 to 104 atoms): 21 to 107 s each on 16 vCPUs (AMD EPYC, Intel Xeon).", "HSE06-D3(BJ) single point in our DFT code, with a search for lower electronic states, 2 runs (100 to 104 atoms): 11 s each on one H200.", "ωB97M-V single point in our DFT code, with a search for lower electronic states, 2 runs (100 to 104 atoms): 31 to 33 s each on one H200.", "HSE06-D3(BJ) single point in our DFT code, with a search for lower electronic states, 3 runs (100 to 104 atoms): 13 to 18 s each on one H100.", "ωB97M-V single point in our DFT code, with a search for lower electronic states, 2 runs (100 to 104 atoms): 36 s each on one H100.", "ωB97M-V single point in our DFT code, with a search for lower electronic states (104 atoms): 992 s on 16 vCPUs (AMD EPYC).", "search for a molecule's low forms with the learned potential OrbMol-v2, 7 runs (2 to 7 atoms): 9 to 21 s each on 8 vCPUs (AMD EPYC).", "r²SCAN+rVV10 relaxation of a molecule in our DFT code, with the learned potential OrbMol-v2 choosing the steps, 7 runs (2 to 8 atoms): 12 to 28 s each on 16 vCPUs (AMD EPYC).", "r²SCAN+rVV10 single point of a molecule in our DFT code, with a search for lower electronic states, 6 runs (2 to 5 atoms): 29 to 56 s each on 8 vCPUs (AMD EPYC).", "rev-vdW-DF2 single point of a molecule in our DFT code, with a search for lower electronic states, 6 runs (2 to 5 atoms): 18 to 25 s each on 8 vCPUs (AMD EPYC).", "RPBE single point of a molecule in our DFT code, with a search for lower electronic states, 6 runs (2 to 5 atoms): 9 to 13 s each on 8 vCPUs (AMD EPYC).", "HSE06-D3(BJ) single point of a molecule in our DFT code, with a search for lower electronic states, 3 runs (2 to 4 atoms): 19 to 23 s each on 8 vCPUs (AMD EPYC).", "ωB97M-V single point of a molecule in our DFT code, with a search for lower electronic states, 3 runs (2 to 4 atoms): 63 to 90 s each on 8 vCPUs (AMD EPYC).", "HSE06-D3(BJ) single point of a molecule in our DFT code, with a search for lower electronic states (4 atoms): 15 s on one H100.", "ωB97M-V single point of a molecule in our DFT code, with a search for lower electronic states, 4 runs (4 to 8 atoms): 18 to 21 s each on one H200.", "r²SCAN+rVV10 single point of a molecule in our DFT code, with a search for lower electronic states (8 atoms): 33 s on 16 vCPUs (AMD EPYC).", "rev-vdW-DF2 single point of a molecule in our DFT code, with a search for lower electronic states (8 atoms): 19 s on 16 vCPUs (AMD EPYC).", "RPBE single point of a molecule in our DFT code, with a search for lower electronic states (8 atoms): 15 s on 16 vCPUs (AMD EPYC).", "HSE06-D3(BJ) single point of a molecule in our DFT code, with a search for lower electronic states, 3 runs (5 to 8 atoms): 11 to 17 s each on one H200."]}